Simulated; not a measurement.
{"defect": "a dangling bond on Ge, backed by two Ge and one O", "passivant": "SH", "place": "0.3 Å into the Ge from interface 2, the lower (001) face of Ge under HfO₂", "stack": "HfO₂ on Ge(001)", "series": ["one dangling bond's passivants (at H105, a dangling bond on Ge, backed by two Ge and one O) in a stack of HfO₂ on Ge(001), by the passivant", "SH on the dangling bonds in a stack of HfO₂ on Ge(001)"], "model": "The clean cell has 215 atoms and is 11.4 × 11.4 Å in the plane. It repeats 15 Å of Ge and 13 Å of amorphous HfO₂, with no vacuum. The cell is a periodic stack of 15 Å of Ge(001), at its own r²SCAN lattice in the plane, and 13 Å of amorphous HfO₂, of about 10.0 g/cm³. The channel's two faces have 24 Ge–O and 4 Ge–H bonds, and 2 Ge–Ge between their own atoms. The film has just enough oxygen to close every shell. The learned potentials NEP89 and PET-MAD melted the film and cooled it over about 160 ps, with restraints that kept the faces' chosen bonds, the layers and a small dipole, and kept it from crystallising. It was chosen from several such quenches for a clean gap and a weak field in the channel, in r²SCAN. r²SCAN made and undid 12 defects in it, to let it settle, and relaxed its atoms and its period. A real interface has many local structures, and this is only one model.", "method": "Plane-wave PAW DFT in our DFT code, with waves that fade out about a cutoff of 510 eV and end at 561, the one k-point (¼, ¼, ¼) and 0.01 eV of Gaussian smearing. The meta-GGA r²SCAN and the screened hybrid HSE06 each relaxed all the atoms, at a fixed lattice. The learned potential PET-MAD, which knows no charge, relaxed 11 starts of the bare defect and 54 with the passivant, and proposed their forms. Rough neutral single points, and then the relaxed states' orbitals, suggested which charges could be stable with the Fermi level between about -1.6 and 2.5 eV on HSE06's scale below. No charge past ±4 was tried, nor past ±2 in a cell that differs from the clean one only by an O atom or an added H. r²SCAN relaxed the likeliest forms, and any that were built by rule, with the charge +1, 0 or −1 when bare and +2, +1 or 0 with the passivant. In each charge that the passivated one held, it also relaxed any new form among the lowest two that another learned potential found from those forms and 32 or more distortions. For the passivated defect that search had two rounds, whose starts and forms are counted together, repeats included. The second had more and other distortions, and handed up to twice as many forms to r²SCAN. HSE06 relaxed the lowest of them, and further starts. Each charge's lowest state was then solved again with a free spin and a search for lower electronic states. A charge counts only if it stays at the defect, and its periodic images are removed by this study's own solution of Komsa and Pasquarello's model for layered dielectrics. The single points are only of the charges that HSE06 holds. So small a cell can't show a shallow level. A layer's band edges are calculated apart, in the same functional on a k-mesh, and lined up by the potential at its inner atoms. They are the bulk material's, and lack a thin layer's confinement, though a monolayer's are those of the lone sheet. A crystal's have r²SCAN's shift from spin–orbit coupling, which nothing else has, and a glass's lie in the tails of its bands. No energy has vibrations or temperature.", "known_errors": "Against 10 measured activation energies of H₂'s reaction with dangling bonds and of the H's loss, with zero-point terms, HSE06 was 0.35 eV off on average (16% of their size). That missed our marks, but beat predicting no change between like cases. The others' mean misses were: HISS 0.36 eV (17%), r²SCAN 0.39 eV (18%). At the Si and Ge of a channel, its barriers counted from H₂ in the gas were on average 0.33 eV too low (21%), and its energies to free an H atom 0.48 eV too high (18%). Some of the measured barriers count from H₂ dissolved in the oxide, which could move that first error by 0.1 eV (6%) either way. Those are all in Si, SiGe, SiC or SiO₂, and no other material's, passivant's or step's energy was checked. r²SCAN's anharmonic X–H stretches were on average 2.6% from 12 measured ones, some of them on free surfaces. That failed our check, as it did no better between like cases than predicting no change. Against 10 measured levels of dangling bonds at Si and SiC under SiO₂, HSE06 was 0.58 eV off on average (28% of the gap). That failed our check, as it did no better between like cases than predicting no change. On Si its +1/0 levels were on average 0.31 eV too low (28%), and its 0/−1 levels 0.13 eV too high (12%). On SiC those of a C adatom over a second-layer C, which may not be the measured centre, were 2.01 eV too high (62%). Against 46 measured levels of main-group defects in bulk crystals, placed in the middle of such stacks' channels, HSE06 gave a value for 43, and was 0.13 eV off on average (7% of the gap). That missed our marks, but beat predicting no change between like cases. Against 24 measured levels of transition metals placed likewise, HSE06 was 0.18 eV off on average (13% of the gap). That passed our check. Against 9 measured levels in insulators, which are less surely assigned, HSE06 gave a value for 7, and was 0.54 eV off on average (8% of the insulator's calculated gap), mostly too low. That missed our marks, but beat predicting no change between like cases. Against 36 measured valence offsets at insulators, HSE06 was 0.73 eV off on average (36% of their size), mostly too low. That missed our marks, but beat predicting no change between like cases. HSE06's isotropic hyperfine couplings were a median of 22% from 9 measured ones. That missed our marks, but beat predicting no change between like cases. This stack's HSE06 barrier for holes from Ge into amorphous HfO₂, as a mean over its interfaces, is 0.86 eV (32%) under the median of 6 laboratories' measurements, which span 0.6 eV. This stack's HSE06 barrier for electrons from Ge into amorphous HfO₂, as a mean over its interfaces, is 1.05 eV (53%) over the median of 3 laboratories' measurements. A 4×4 k-mesh moved r²SCAN's formation energies of seven defects by up to 0.03 eV (about 1%) in a stack on Si that is 12 Å wide, and a Si vacancy's by 0.18 eV (about 5%) in one of 11 Å. The search for forms had one round unless the method says two, and it can miss a lower one, above all in a glass. After one round, a harder search put some charge over 0.1 eV lower in r²SCAN in 18 of 70 random defects, by 0.55 eV on average (19% of those formation energies) and up to 1.3. After two, a third round did so in 8 of 50 others, by 0.47 eV on average (23% of those formation energies) and up to 1.0. A state with fewer than two unpaired electrons had our DFT code's light search for lower electronic states, and its standard one lowered none of 180 such states. In 139 defects, VASP's r²SCAN levels on the same structures differed by 0.02 eV on average (0.8% of the first layer's HSE06 gap). In 73 cases drawn at random, a wider search from another seed found a passivated form over 0.1 eV lower in r²SCAN for 21, by up to 3.44 eV (74% of its binding energy). In 69 cases, VASP's r²SCAN binding energy on the same structures differed by 0.03 eV on average (0.5%).", "notes": ["The stack was built round an H atom at this site, so a larger passivant may have less room than one that was there as the insulator grew.", "In each charge the search preferred forms in which the passivant stays as a cap on that atom. One with other bonds can be lower.", "In HSE06 the passivant isn't only a cap, as it also bonds to other atoms: in charge +2, O168. Such a charge's energies aren't those of one bond.", "At a level outside the gap of Ge, one of the two charges would in time give its carrier to those bands. It stays at the defect here, since this thin cell's gap is wider or its own atoms hold it.", "With the passivant: In r²SCAN charge 0 lies 0.96 eV lower, by its relaxation alone, once the defect has moved to a site nearby, which isn't counted here.", "With the passivant: In charge +1 and 0 the atoms ended in different forms in HSE06 and r²SCAN, so part of their difference is one of structure.", "With the passivant: The defect may have further levels in its own layer's wider gap, since a charge whose orbital lies in the bands of Ge can't be kept on it here."], "conventions": "Edges, levels and orbitals count from each functional's own valence edge of Ge, where that layer comes nearest to the bare defect. A built-in field makes that edge vary with depth, which moves any energy that changes the charge. A binding energy is what it takes to remove the passivant, and a reaction energy is negative where passivation gives energy off. A solid element has its r²SCAN structure, a dense k-mesh, and no spin unless it's Cr, Mn, Fe, Co or Ni. An energy at an edge or at mid-gap has the Fermi level there in Ge, and each defect in its lowest held charge. Atoms keep their numbers in the clean stack, added ones follow those, and z runs across the layers. Each near atom is at its periodic image nearest the defect, so a bond may cross the cell's edge. An IAO charge is an atom's charge in our DFT code's intrinsic atomic orbitals.", "band_edges_eV": {"HSE06": {"Ge": {"valence": 0.0, "conduction": 0.67}, "amorphous HfO₂": {"valence": -1.79, "conduction": 3.76}}, "HISS": {"Ge": {"valence": 0.0, "conduction": 0.93}, "amorphous HfO₂": {"valence": -2.1, "conduction": 4.26}}, "TASK": {"Ge": {"valence": 0.0, "conduction": 0.73}, "amorphous HfO₂": {"valence": -1.36, "conduction": 3.96}}, "r²SCAN": {"Ge": {"valence": 0.0, "conduction": 0.26}, "amorphous HfO₂": {"valence": -1.26, "conduction": 3.19}}, "G₀W₀ from HSE06, in the bulk crystal, on HSE06's scale, with no like correction to the defect's levels": {"known_error": "G₀W₀'s edges aren't shown to be better than the hybrids'.", "Ge": {"valence": -0.51, "conduction": 0.27}}}, "binding_energy_eV": {"against a free SH radical": {"with both in charge +1": {"HSE06": 1.23, "HISS": 1.28, "r²SCAN": 1.42}, "with both in charge 0": {"HSE06": 1.46, "HISS": 1.58, "r²SCAN": 1.55}, "at the valence edge": {"HSE06": 1.7, "HISS": 2.03, "r²SCAN": 1.4}, "at mid-gap": {"HSE06": 1.15, "HISS": 1.39, "r²SCAN": 1.27}, "at the conduction edge": {"HSE06": 0.82, "HISS": 0.93, "r²SCAN": 1.14}}}, "reaction_energy_at_mid-gap_eV": {"exchanging atoms with orthorhombic S₈ and H₂ molecules": {"HSE06": 0.19, "HISS": -0.16, "r²SCAN": 0.17}, "from H₂S, giving off 1/2 H₂": {"HSE06": 0.62, "HISS": 0.34, "r²SCAN": 0.45}}, "effect on the gap of Ge": {"bare, it has a deep level in the gap; with the passivant, it has a deep level in the gap": ["HSE06", "HISS"], "bare, it has a deep level in the gap; with the passivant, it is neutral across the gap": ["TASK"], "bare, it has the charge −1 across the gap, as a fixed charge or an ionised acceptor; with the passivant, it is neutral across the gap": ["r²SCAN"]}, "lowest_held_charges_as_the_Fermi_level_rises_through_that_gap": {"bare": {"HSE06": ["0", "−1"], "HISS": ["0", "−1"], "TASK": ["0", "−1"], "r²SCAN": ["−1"]}, "passivated": {"HSE06": ["+2", "0"], "HISS": ["+2", "0"], "TASK": ["0"], "r²SCAN": ["0"]}}, "charge_transition_levels_eV": {"bare": {"+1/0": {"HSE06": -0.26, "HISS": -0.14, "TASK": -0.39, "r²SCAN": -0.43}, "0/−1": {"HSE06": 0.03, "HISS": 0.28, "TASK": 0.05, "r²SCAN": -0.15}}, "passivated": {"+2/+1, which are never the lowest together in HSE06": {"HSE06": 0.72, "HISS": 0.89, "TASK": 0.6, "r²SCAN": 0.39}, "+2/0": {"HSE06": 0.12, "HISS": 0.22, "TASK": -0.21, "r²SCAN": -0.09}, "+1/0, which are never the lowest together in HSE06": {"HSE06": -0.48, "HISS": -0.44, "TASK": -1.02, "r²SCAN": -0.56}}}, "agreement_of_the_functionals": {"spread_of_the_binding_energy_at_mid-gap": "0.24 eV, or 21% of HSE06's binding energy", "all_give_the_reaction_with_the_elements_one_sign": false}, "bare_at_mid-gap_in_HSE06": [{"charge": "−1", "net_spin_moment_mu_B": 0, "atoms": [{"atom": "Ge3", "bonds_angstrom": {"O100": 2.015, "Ge11": 2.602, "Ge16": 2.624}, "bond_angles_degrees": [90.9, 95.2, 104.4], "iao_charge": 0.39, "iao_charge_in_the_clean_stack": 0.54}], "largest_move_of_a_host_atom_angstrom": {"within 5 Å": 0.53, "beyond": 0.07}, "included_correction_for_periodic_images_eV": 0.02}], "passivated_in_HSE06": [{"charge": "+2", "net_spin_moment_mu_B": 0, "atoms": [{"atom": "S216", "bonds_angstrom": {"H217": 1.362, "O168": 1.554, "Ge3": 2.328}, "bond_angles_degrees": [87.6, 101.5, 130.9], "iao_charge": 0.67}, {"atom": "H217", "bonds_angstrom": {"S216": 1.362}, "iao_charge": 0.1}, {"atom": "Ge3", "bonds_angstrom": {"O100": 1.845, "S216": 2.328, "Ge16": 2.482, "Ge11": 2.518}, "bond_angles_degrees": [78.7, 97.8, 106.5, 117.0, 117.9, 131.4], "iao_charge": 0.55, "iao_charge_in_the_clean_stack": 0.54}, {"atom": "O168", "bonds_angstrom": {"S216": 1.554, "Hf149": 2.119}, "bond_angles_degrees": [120.2], "iao_charge": -0.78, "iao_charge_in_the_clean_stack": -0.79}, {"atom": "Hf182", "bonds_angstrom": {"O141": 1.923, "O161": 2.007, "O104": 2.008, "O138": 2.058, "O109": 2.139}, "iao_charge": 1.54, "iao_charge_in_the_clean_stack": 1.59}], "new_bonds_angstrom": {"Ge3–S216": 2.33, "O168–S216": 1.55, "S216–H217": 1.36}, "broken_bonds_angstrom": {"O168–Hf182": 3.05}, "largest_move_of_a_host_atom_angstrom": {"within 5 Å": 0.7, "beyond": 0.2}, "included_correction_for_periodic_images_eV": 0.11}, {"charge": "+1", "net_spin_moment_mu_B": 1, "atoms": [{"atom": "S216", "bonds_angstrom": {"H217": 1.369, "Ge3": 2.228}, "bond_angles_degrees": [98.1], "iao_charge": 0.03}, {"atom": "H217", "bonds_angstrom": {"S216": 1.369}, "iao_charge": 0.14}, {"atom": "Ge3", "bonds_angstrom": {"O100": 1.862, "S216": 2.228, "Ge11": 2.455, "Ge16": 2.472}, "bond_angles_degrees": [86.4, 107.1, 109.0, 113.9, 117.2, 119.2], "iao_charge": 0.56, "iao_charge_in_the_clean_stack": 0.54}, {"atom": "O168", "bonds_angstrom": {"Hf149": 2.045, "Hf182": 2.218}, "bond_angles_degrees": [160.0], "iao_charge": -0.69, "iao_charge_in_the_clean_stack": -0.79}], "new_bonds_angstrom": {"Ge3–S216": 2.23, "S216–H217": 1.37}, "largest_move_of_a_host_atom_angstrom": {"within 5 Å": 0.37, "beyond": 0.16}, "hirshfeld_spins": {"O168": 0.47, "S216": 0.28, "Ge3": 0.08}, "hyperfine_couplings_MHz": [{"atom": "O168", "isotope": "O-17", "isotropic": -79.8, "principal_values": [-242.9, 0.7, 2.9]}, {"atom": "S216", "isotope": "S-33", "isotropic": 121.3, "principal_values": [89.6, 91.6, 182.7]}, {"atom": "H217", "isotope": "H-1", "isotropic": -13.7, "principal_values": [-22.2, -15.4, -3.6]}, {"atom": "O138", "isotope": "O-17", "isotropic": -11.1, "principal_values": [-20.9, -6.3, -6.1]}], "localised_orbitals": [{"eV": 0.64, "spin": "down", "filling": 0.0, "share_on_the_near_atoms": 0.82, "largest_shares": {"O168": 0.35, "S216": 0.23, "Ge3": 0.1}}], "included_correction_for_periodic_images_eV": 0.02}, {"charge": "0", "net_spin_moment_mu_B": 0, "atoms": [{"atom": "S216", "bonds_angstrom": {"H217": 1.347, "Ge3": 2.157}, "bond_angles_degrees": [93.0], "iao_charge": -0.12}, {"atom": "H217", "bonds_angstrom": {"S216": 1.347}, "iao_charge": 0.12}, {"atom": "Ge3", "bonds_angstrom": {"O100": 1.897, "S216": 2.157, "Ge11": 2.454, "Ge16": 2.475}, "bond_angles_degrees": [97.0, 99.8, 110.5, 113.2, 115.2, 118.1], "iao_charge": 0.53, "iao_charge_in_the_clean_stack": 0.54}, {"atom": "O93", "bonds_angstrom": {"Ge82": 1.712, "Hf214": 2.063}, "bond_angles_degrees": [139.9], "iao_charge": -0.8, "iao_charge_in_the_clean_stack": -0.8}, {"atom": "Hf137", "bonds_angstrom": {"O172": 2.002, "O186": 2.025, "O167": 2.027, "O211": 2.04, "O115": 2.12, "O89": 2.482}, "iao_charge": 1.54, "iao_charge_in_the_clean_stack": 1.56}, {"atom": "Hf119", "bonds_angstrom": {"O192": 1.992, "O159": 1.998, "O195": 2.007, "O151": 2.027, "O204": 2.095}, "iao_charge": 1.54, "iao_charge_in_the_clean_stack": 1.56}, {"atom": "O125", "bonds_angstrom": {"Hf153": 2.1, "Hf122": 2.173, "Hf202": 2.281, "Hf166": 2.433}, "bond_angles_degrees": [87.7, 91.3, 93.6, 102.3, 137.6, 157.8], "iao_charge": -0.79, "iao_charge_in_the_clean_stack": -0.79}, {"atom": "O190", "bonds_angstrom": {"Hf177": 2.083, "Hf166": 2.093, "Hf134": 2.104}, "bond_angles_degrees": [109.8, 111.1, 131.1], "iao_charge": -0.78, "iao_charge_in_the_clean_stack": -0.81}], "new_bonds_angstrom": {"Ge3–S216": 2.16, "Hf123–O178": 2.5, "O125–Hf202": 2.28, "Hf131–O198": 2.23, "S216–H217": 1.35}, "broken_bonds_angstrom": {"O93–Hf137": 3.22, "Hf119–O125": 3.05, "Hf119–O190": 3.34, "Hf128–O196": 3.07, "O150–Hf202": 3.08, "O151–Hf177": 2.96, "Hf153–O198": 3.1}, "largest_move_of_a_host_atom_angstrom": {"within 5 Å": 0.56, "beyond": 0.65}, "included_correction_for_periodic_images_eV": 0.0, "near_atoms_angstrom": {"S216": [0.07, -0.47, -0.68], "H217": [1.05, 0.39, -0.36], "Ge3": [-1.12, 0.08, 1.04], "O100": [-2.17, 1.41, 0.18], "Ge11": [0.62, 1.13, 2.43], "O104": [2.71, 1.42, -0.2], "O168": [2.0, -1.07, -2.15], "Ge2": [2.02, 2.5, 0.96], "O209": [-0.87, -2.95, -1.5], "Ge16": [-2.28, -1.84, 2.08], "O114": [-1.65, 0.73, -3.14], "Hf149": [0.98, -2.74, -2.16], "Hf185": [-2.24, 2.18, -1.87], "Hf182": [3.22, 0.48, -1.96], "O102": [0.95, 3.71, 0.18], "O213": [-0.41, 2.91, -2.48], "O161": [1.83, 1.48, -3.11], "O106": [2.08, -3.54, -0.63], "Ge6": [-3.36, 2.58, 1.0], "O109": [4.66, -0.61, -0.78], "Ge24": [-3.59, -0.41, 3.62], "O204": [-1.08, 2.76, -5.31], "O159": [-2.52, 0.03, -5.56], "Hf153": [-2.32, 4.71, -4.68], "O192": [-3.69, 3.12, -5.16], "Hf134": [1.94, 0.66, -6.79], "Hf119": [-2.68, 1.87, -6.33], "Hf166": [0.34, 3.73, -6.8], "O190": [0.39, 1.81, -7.64], "O125": [-1.85, 4.78, -6.73], "Hf202": [-2.73, -4.48, -7.0], "O151": [-2.11, 2.63, -8.12], "O195": [-4.3, 1.67, -7.49], "O167": [2.34, 3.98, -7.63], "Hf177": [0.0, 1.15, -9.58], "O115": [-0.04, 4.17, -8.87], "Hf122": [-2.12, 4.49, -8.86], "O172": [1.72, 2.2, -10.09], "Hf137": [1.95, 4.13, -9.62], "O211": [1.85, -5.18, -9.65], "O186": [3.85, 3.62, -10.08], "Hf214": [3.61, -4.05, -10.2], "O89": [1.07, 4.35, -11.93], "O93": [3.37, -5.32, -11.8], "Ge82": [2.15, 5.51, -12.89]}}], "hydrogen's_vibrations_in_r²SCAN": {"charge": "0", "stretches_with_only_that_bond's_atoms_moving_per_cm": [{"bond": "S216–H217", "length_angstrom": 1.355, "with_H": {"harmonic": 2478, "anharmonic_fundamental": 2307}, "with_D": {"harmonic": 1780, "anharmonic_fundamental": 1693}}]}, "higher_forms_with_the_passivant": {"charge +2": {"HSE06": [{"eV_higher": 0.13, "net_spin_moment_mu_B": 0, "new_bonds_angstrom": {"Ge3–S216": 2.37, "O168–S216": 1.57, "S216–H217": 1.36}}], "r²SCAN": [{"eV_higher": 0.12, "net_spin_moment_mu_B": 0, "new_bonds_angstrom": {"Ge3–S216": 2.38, "O168–S216": 1.58, "S216–H217": 1.36}}]}, "charge +1": {"r²SCAN": [{"eV_higher": 0.16, "net_spin_moment_mu_B": 1, "new_bonds_angstrom": {"Ge3–S216": 2.63, "Hf123–O178": 2.51, "O168–S216": 1.58, "Hf182–S216": 2.75, "S216–H217": 1.37}, "broken_bonds_angstrom": {"O168–Hf182": 3.19}}]}, "charge 0": {"HSE06": [{"eV_higher": 0.05, "net_spin_moment_mu_B": 0, "new_bonds_angstrom": {"Ge3–S216": 2.2, "Hf149–S216": 2.83, "S216–H217": 1.35}}]}}, "run_times": ["r²SCAN relaxation in our DFT code, 7 runs (214 to 215 atoms): 202 to 739 s each on 16 vCPUs (AMD EPYC).", "search of the defect's forms with the learned potential PET-MAD, 3 runs (214 to 216 atoms): 159 to 454 s each on 16 vCPUs (AMD EPYC).", "r²SCAN single point with a search for lower states in our DFT code, 4 runs (214 to 215 atoms): 225 to 1,122 s each on 32 vCPUs (AMD EPYC).", "r²SCAN rough single points on the proposed forms in our DFT code, 4 runs (214 to 216 atoms): 74 to 281 s each on 16 vCPUs (AMD EPYC, AMD EPYC 9755).", "HSE06 relaxation in our DFT code (215 atoms): 27 s on one H200.", "HSE06 single point with a search for lower states in our DFT code, 3 runs (214 to 215 atoms): 62 to 68 s each on one H200.", "HSE06 relaxation in our DFT code, 3 runs (214 atoms): 433 to 1,280 s each on 32 vCPUs (AMD EPYC).", "HSE06 single point with a search for lower states in our DFT code, 4 runs (214 to 216 atoms): 63 to 69 s each on one H100.", "HISS single point with a search for lower states in our DFT code, 4 runs (214 to 215 atoms): 84 to 97 s each on one H200.", "TASK single point with a search for lower states in our DFT code, 4 runs (214 to 215 atoms): 187 to 595 s each on 32 vCPUs (AMD EPYC).", "r²SCAN relaxation in our DFT code, 18 runs (215 to 216 atoms): 13 to 47 s each on one H100.", "relaxations with a learned potential, and not DFT, 6 runs (216 atoms): 6 to 14 s each on one shared H100.", "r²SCAN single point with a search for lower states in our DFT code, 3 runs (216 atoms): 19 to 20 s each on one H100.", "HSE06 relaxation in our DFT code, 7 runs (216 atoms): 24 to 62 s each on one H100.", "HISS single point with a search for lower states in our DFT code, 3 runs (216 atoms): 83 to 87 s each on one H100.", "TASK single point with a search for lower states in our DFT code, 3 runs (216 atoms): 19 to 20 s each on one H100.", "r²SCAN displacements of hydrogen in our DFT code (216 atoms): 780 s on 16 vCPUs (AMD EPYC 9755)."]}